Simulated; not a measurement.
{"formula": "AcAlV2O8", "space_group": "P-3m1", "property": "band gap", "method": {"name": "HSE06, without phonons or spin–orbit coupling, but for the values that name the coupling", "program": "dft"}, "notes": ["HSE06's band edges were sought on its k-mesh, at points where the ground state's bands lie at or near their edges, and where its own levels pointed to a narrower gap. So a place that symmetry doesn't fix is usually taken from those bands, and is only rough.", "The change that spin–orbit coupling makes to the gap is from HSE06 made self-consistent with it.", "Coordinates of k are in the reciprocal axes of the conventional cell."], "values": {"band_gap_eV": 4.82, "gap_type": "indirect", "valence_top_at": "Γ", "conduction_bottom_at": "near k = (0.39, 0, 0.27)", "least_direct_gap_eV": 4.86, "least_direct_gap_at": "Γ", "band_gap_with_spin_orbit_eV": 4.82, "least_direct_gap_with_spin_orbit_eV": 4.86}, "structure": {"cell": {"a": 5.388, "c": 6.721}, "sites": [["Al", "1a", 0, 0, 0], ["Ac", "1b", 0, 0, 0.5], ["V", "2d", "1/3", "2/3", 0.246], ["O", "2d", "1/3", "2/3", 0.4948], ["O", "6i", 0.1573, 0.8427, 0.1749]], "relaxed_in": "r²SCAN", "starting_structure": "a calculated one from the Alexandria database"}, "ground_state": {"method": "r²SCAN", "program": "dft", "energy_above_hull_meV_per_atom": 11, "band_gap_eV": 3.62, "band_gap_with_spin_orbit_eV": 3.62, "magnetic_order": "none"}, "notes_on_the_results": {"on_the_method": {"known_error": "In our tests on 35 oxides of early transition metals to which it gave over 4 eV, HSE06's gap was always wider than the measured one, mostly an edge of absorption, by 1.0 eV on average."}}, "run_times": {"this_property": ["HSE06 single point with band energies, 2 runs (12 atoms): 10 s (18 k-points, bands at 1 k-point) and 32 s (36 k-points, bands at 4 k-points) on 16 vCPUs (Intel Xeon).", "HSE06+SOC single point with band energies (12 atoms, 18 k-points, bands at 1 k-point): 1.8 min on 32 vCPUs (Intel Xeon).", "Together these used 68 vCPU-minutes."]}}